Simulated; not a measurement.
{"formula": "CsAuTl", "space_group": "P2_1/c", "property": "Mössbauer parameters", "of": {"nucleus": "197Au"}, "method": {"name": "r²SCAN", "program": "dft", "known_error": "Those of linear gold(I) were 11 to 38% too small, and those of square-planar gold(III) up to 1.9 mm/s off, most of all where the measured one is near zero."}, "notes": ["Spin–orbit coupling is left out, which can move the gradients at and beside Au and Tl. In our tests it moved some heavy elements' by next to nothing, and Bi's in Bi₂Se₃ by over half.", "Where the asymmetry is near 1, the signs and Vzz's axis say little.", "The line was fitted to shifts from −1.47 to +2.45 mm/s, so one outside that range may be further off."], "structure": {"cell": {"a": 6.859, "b": 7.756, "c": 9.334, "beta": 114.59}, "sites": [["Cs", "4e", 0.1914, 0.1105, 0.3956], ["Au", "4e", 0.3994, 0.6501, 0.2829], ["Tl", "4e", 0.2781, 0.597, 0.5433]], "relaxed_in": "r²SCAN", "starting_structure": "a calculated one from the Alexandria database"}, "values": {"sites": {"Au": {"isomer_shift_mm_per_s": null, "quadrupole_splitting_mm_per_s": -2.04, "Vzz_1e21_V_per_m2": -17.2, "asymmetry": 0.86, "Vzz_axis": "towards a neighbouring Tl"}}}, "ground_state": {"method": "r²SCAN", "program": "dft", "energy_above_hull_meV_per_atom": 42, "magnetic_order": "none"}, "notes_on_the_results": {"notes": ["The parameters are for atoms at rest. Velocities are for the γ ray of 77.3 keV. The splitting has the sign of eQVzz, for the ground level's tabulated quadrupole moment Q of +547 mb (Stone, IAEA, INDC(NDS)-0833, 2021).", "At Au the isomer shift comes out as +5.94 mm/s.", "By Löwdin's projections in the DFT code, Au's d orbitals hold 9.73 electrons, and dxy + dx²−y² − (dxz + dyz)/2 − dz² is +0.06, with z along the axis of Vzz. These counts move charge from anions to cations, so they compare only between sites with like neighbours, and to about 0.03 electron. A positive imbalance makes Vzz more positive, but uneven p orbitals, which aren't counted, often outweigh it.", "The isomer shift is against a source in Pt, from the density at the nucleus by a straight line that is fitted to the measured shifts of 12 sites. It misses those by nearly a fifth of their range, so the shift isn't given as a value."]}, "run_times": {"this_property": ["r²SCAN single point with electric field gradients (12 atoms, 384 k-points): 2.8 min on 4 vCPUs (Intel Xeon).", "r²SCAN single point with electric field gradients on a coarser k-mesh as a check (12 atoms, 192 k-points): 55 s on 4 vCPUs (Intel Xeon).", "r²SCAN single point (12 atoms, 192 k-points): 13 s on 16 vCPUs (AMD EPYC).", "Together these used 18 vCPU-minutes."]}}